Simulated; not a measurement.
{"formula": "Ti4C2PS", "space_group": "P-6m2", "property": "orbital make-up of the electronic states", "method": {"name": "r²SCAN, with Löwdin's projections of the states", "program": "our DFT code", "known_error": "In our tests on 61 crystals, our DFT code and VASP agreed within 0.05 eV on a centre and 1 point on a share nine times in ten, but another choice of orbitals often changes a share by 10 to 60% of itself, and typically moves a centre by 0.1 eV, or by 0.3 for an early metal's d and 0.7 for a metal's p."}, "notes": ["Our DFT code projects the states on free atoms' orbitals, made orthogonal by Löwdin's method, and our own script averages over energy, so counts and shares are approximate.", "A shell's centre is the mean energy of the middle 80% of its filled states, over all its element's atoms, and its marks are the means around their 10% and 90% points. Its count includes its share of the bonds, so a formally empty shell has one too.", "Energies are from the Fermi level, and states are counted down to −17 eV. A shell may have gaps between its marks, so its centre is a mean and needn't be a level. Weight in a distant band can pull a mark far out, and the centre too.", "Densities of states are of both spins, and are converged to about 5%, except beside narrow peaks and in dips. Those at the Fermi level are averaged over about 0.1 eV, so beside a steep edge they take in its tail.", "The rest of the states lies in shells that aren't named, such as most elements' outer s, or in no orbital, as between the atoms. Most metals' empty p shells aren't projected on, so their neighbours' counts and shares take in part of that weight."], "structure": {"cell": {"a": 3.195, "c": 11.335}, "sites": [["Ti", "2g", 0, 0, 0.3504], ["Ti", "2h", "1/3", "2/3", 0.1497], ["C", "2i", "2/3", "1/3", 0.2516], ["P", "1a", 0, 0, 0], ["S", "1d", "1/3", "2/3", 0.5]], "relaxed_in": "r²SCAN", "starting_structure": "a calculated one from the Open Quantum Materials Database"}, "values": {"filled_shells": {"Ti 3d": {"electrons_per_atom": 2.8, "centre_eV": -2.83, "lower_mark_eV": -7.7, "upper_mark_eV": -0.3}, "C 2p": {"electrons_per_atom": 3.4, "centre_eV": -3.34, "lower_mark_eV": -5.0, "upper_mark_eV": -2.4}, "P 3p": {"electrons_per_atom": 3.8, "centre_eV": -3.24, "lower_mark_eV": -5.4, "upper_mark_eV": -0.9}, "S 3p": {"electrons_per_atom": 4.6, "centre_eV": -5.0, "lower_mark_eV": -6.8, "upper_mark_eV": -2.7}}, "states_at_the_fermi_level_per_eV_per_atom": 0.4, "mean_states_per_eV_per_atom_in_ranges_from_the_fermi_level": {"−1.5 to 0 eV": 0.34, "−0.3 to 0 eV": 0.57, "0 to 0.3 eV": 0.3, "0 to 1.5 eV": 0.39}, "shares_at_the_fermi_level_percent": {"Ti 3d": 84, "P 3p": 6, "C 2p": 4, "S 3p": 2, "the rest": 4}, "states_at_the_fermi_level_per_eV_per_atom_of_its_element": {"Ti 3d": 0.67, "C 2p": 0.058, "P 3p": 0.19, "S 3p": 0.06}}, "ground_state": {"method": "r²SCAN", "program": "our DFT code", "energy_above_hull_meV_per_atom": 11, "magnetic_order": "none"}, "notes_on_the_results": {"notes": ["Within 1.5 eV of the Fermi level the density of states, per eV and atom and averaged over about 0.1 eV, is highest (0.66) at the upper end of that range. Within 1.5 eV of the Fermi level it is lowest (0.14) at −1.25 eV."]}, "run_times": {"this_property": ["Our DFT code, r²SCAN single point with density of states (8 atoms, 507 k-points, 3,456-point k-mesh for the density of states): 41 s on 4 vCPUs (AMD EPYC)."]}}